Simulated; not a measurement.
{"formula": "MgAu2F12", "space_group": "P-4m2", "property": "effective masses", "method": {"name": "r²SCAN+rVV10 without spin–orbit coupling or phonons, as the bare bands' conductivity masses, averaged over each edge's carriers at 300 K", "program": "The DFT code and BoltzTraP2 26.3.1"}, "notes": ["A carrier's mass is the harmonic mean over directions.", "The distance to the next band is the least at one k-point, among the states within 0.1 eV of the edge.", "Spin–orbit coupling on its heavy atoms can change the masses markedly.", "The remaining notes are on the crystal's structure and ground state.", "In our tests on compounds of Rh, Ir, Pd, Pt or Au with oxygen or a halogen, the gap in r²SCAN+rVV10 was typically 30 to 50% narrower than HSE06's, which may itself be too wide."], "caution": "Some of these results are doubtful; see the notes after them.", "structure": {"cell": {"a": 5.925, "c": 6.419}, "sites": [["Mg", "1a", 0, 0, 0], ["Au", "2g", 0, 0.5, 0.2173], ["F", "2g", 0, 0.5, 0.5123], ["F", "2g", 0, 0.5, 0.9209], ["F", "8l", 0.2012, 0.2461, 0.205]], "relaxed_in": "r²SCAN+rVV10", "starting_structure": "a calculated one from the Materials Project"}, "values": {"electron_mass_mₑ": 1.8, "electron_masses_by_direction_mₑ": {"in the ab plane": 1.5, "along c": 3.7}, "electron_density_of_states_mass_mₑ": 2.8, "effective_density_of_conduction_states_at_300_K_per_cm3": 1.2e+20, "conduction_bottom_at": "M", "distance_to_the_next_conduction_band_eV": 0.0, "hole_mass_mₑ": 4.5, "hole_masses_by_direction_mₑ": {"in the ab plane": 5.4, "along c": 3.4}, "hole_density_of_states_mass_mₑ": 8.6, "effective_density_of_valence_states_at_300_K_per_cm3": 6.3e+20, "valence_top_at": "M", "distance_to_the_next_valence_band_eV": 0.0}, "ground_state": {"method": "r²SCAN+rVV10", "program": "dft", "energy_above_hull_meV_per_atom": 141, "magnetic_order": "none"}, "notes_on_the_results": {"notes": ["Two bands meet at the conduction bottom, to within 5 meV.", "With spin–orbit coupling the valence top is at Γ, so the holes' masses may differ from these.", "The gap of these bands, 1.95 eV, is well under HSE06's with spin–orbit coupling, 3.47, so their edges may be other states than the real ones, or have other shapes.", "The remaining notes are on the crystal's structure and ground state.", "The crystal lies 141 meV per atom above another structure of this formula, one built by analogy with a form of CdAu₂F₁₂, in space group C2/c."], "on_the_method": {"known_error": "We have no test on bands as narrow as its holes', whose masses depend strongly on the functional, and whose real carriers often hop as small polarons."}}, "run_times": {"this_property": ["r²SCAN+rVV10 single point with band energies (15 atoms, 48 k-points, bands at 36 k-points): 28 s on 4 vCPUs (Intel Xeon).", "r²SCAN+rVV10 single point with band energies, 4 runs (15 atoms, 48 k-points): from 24 s (bands at 132 k-points) to 53 s (bands at 320 k-points) on 16 vCPUs (Intel Xeon), summing to 2.2 min.", "BoltzTraP2, band interpolation and Boltzmann transport (15 atoms, 7 bands, 331 irreducible k-points): 6 s on 4 vCPUs (AMD EPYC).", "Together these used 38 vCPU-minutes."]}}